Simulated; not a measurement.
{"formula": "V2GaC", "space_group": "P6_3/mmc", "property": "surface energy and work function", "of": {"face": "(1 0 -1 0)", "termination": "half a plane of C, with V2Ga at 0.84 Å beneath it as cut"}, "method": {"name": "r²SCAN on a slab", "program": "dft", "known_error": "In our r²SCAN tests, work functions were 0.2 eV too low on average and up to 0.7 (37 faces of 16 crystals), and five elements' mean surface energies within 21% of measurement; compounds' are untested."}, "notes": ["The surface stress is rough: in our test on one face of a metal, it went from 0.8 to 1.9 N/m with the mesh and the thickness.", "The cut leaves half of one plane on each side, and a face that ends in a whole plane can have very different values.", "The cut breaks 26.8 V–V (2.77 to 2.92 Å), 16.1 V–C (2.01 Å), 10.7 Ga–Ga (2.92 Å) and 10.7 V–Ga (2.69 Å) bonds per nm², for the two new faces together.", "The slab is bare and stoichiometric. A learned potential (PET-OMat) chose its cut and starting positions, from which r²SCAN relaxed it. A reconstruction may have been missed, and no other thickness was tried."], "structure": {"cell": {"a": 2.917, "c": 12.777}, "sites": [["V", "4f", "1/3", "2/3", 0.586], ["Ga", "2c", "1/3", "2/3", 0.25], ["C", "2a", 0, 0, 0]], "relaxed_in": "r²SCAN", "starting_structure": "a calculated one from the Materials Project", "slab": {"atoms": 80, "thickness_A": 12.6, "surface_cell": {"a": 5.83, "b": 12.78, "gamma": 90.0}}}, "values": {"surface_energy_J_per_m2": 2.85, "work_function_eV": 4.75, "tensile_surface_stress_averaged_over_directions_N_per_m": 1.0, "outer_atoms_move_out_from_slab_middle_A": {"C": -0.14}}, "ground_state": {"method": "r²SCAN", "program": "dft", "energy_above_hull_meV_per_atom": 0, "magnetic_order": "none"}, "notes_on_the_results": {"notes": ["Another cut of this face gives 3.11 J/m²."]}, "run_times": {"this_property": ["The learned potential PET-OMat, first guess at the structure, which DFT may not use (8 atoms): 13 s on 4 vCPUs (AMD EPYC).", "The learned potential PET-OMat, screening and relaxations of candidate slabs, 3 runs (at most 112 atoms): from 87 s (1 face) to 3.4 min (13 faces) on 16 vCPUs (AMD EPYC), summing to 6.8 min.", "r²SCAN relaxation in a fixed cell (8 atoms, 169 k-points, cell with vacuum, 4 steps): 54 s on 4 vCPUs (Intel Xeon).", "r²SCAN relaxation in a fixed cell, 4 runs (cell with vacuum): from 2.2 min to 9.9 min (both of those: 40 atoms, 39 k-points, 4 steps) on 16 vCPUs, summing to 29 min.", "r²SCAN single point, 4 runs (8 atoms): from 25 s (361 k-points, cell with vacuum) to 4.0 min (2,565 k-points) on 4 vCPUs (Intel Xeon), summing to 7.0 min.", "r²SCAN single point, 6 runs: from 37 s (16 atoms, 1,300 k-points) to 12 min (80 atoms, 50 k-points, cell with vacuum) on 16 vCPUs, summing to 20 min.", "Together these used 15 vCPU-hours.", "These runs were for 5 cuts of its faces together."]}}